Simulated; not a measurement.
{"film": "amorphous In–Ga–Zn oxide (In:Ga:Zn = 3:1:1)", "defect": "an oxygen vacancy", "method": "Plane-wave PAW DFT in VASP 6.6.1, with the potentials In_d, Ga_d_GW, Zn, O and H, at 450 eV, in a periodic amorphous cell of about 72 metal atoms, made self-consistent at the one k-point (¼, ¼, ¼). Each run begins with a rough one in PBEsol, which in a charged cell gives a BRMIX warning, as it starts from neutral atoms. Every run is a single point at a structure that r²SCAN relaxed in our DFT code, in a cell that a learned potential had quenched. A defect's structure is a minimum from a search about one site. It needn't be the lowest there, nor its charge the stable one. The cell has one defect for about 100 O, and a uniform background cancels any charge. Its O are matched to the perfect film's by the least movement, which also names any vacant site, and a distance from the defect is from the nearest of that site and its H. r²SCAN and LAK are meta-GGAs, and HSE06 is a screened hybrid. A hyperfine coupling, as ESR or ENDOR sees it, is between the cell's one unpaired electron and a nucleus, with the atoms at rest, scalar relativity and no spin–orbit coupling. It has an isotropic (Fermi contact) part and a dipolar one, and its principal values include both. The core's polarisation is included for O, and left out for the metals. The nuclear g-factors are 5.586 for ¹H, −0.758 for ¹⁷O, 1.231 for ¹¹⁵In, 1.344 for ⁶⁹Ga and 0.350 for ⁶⁷Zn, from PySCF's table. An atom's spin is that within its own sphere, so the atoms' spins add up to less than one, and H's small sphere holds only about 37% of a neutral H atom's. The spread is the share of the atoms over which the spin lies, by the participation ratio of their spins' sizes. The pattern's standard deviation is that in field of all the ESR lines together, resolved splittings included, from the couplings of all the cell's In, Ga and H, taken as those isotopes, over all directions, at a g of 2 and in a much greater field. It isn't one line's width, and where one nucleus gives most of it, ESR may see separate lines. In, Ga and Zn count as bonded to O within 2.65, 2.35 and 2.5 Å, and to H within 2.45, 2.2 and 2.25, and H to O within 1.3.", "film's_making": "The film is modelled by 8 cubic, periodic and stoichiometric cells of 168 atoms, with no surface and no hydrogen of their own. A learned potential cooled each from a melt, at 10 K/ps from 1,900 to 700 K, at no pressure. r²SCAN relaxed the cells to zero pressure, though a cube keeps a shear stress of about 1 GPa, and aged them: it put a vacancy (neutral, and +2) or a proton at each O, or a hydride beside each metal atom, relaxed, undid that and relaxed again, and kept any form that was over 0.04 eV lower with no O–O or metal–metal bond. A wider search can still find lower ones. A sputtered or ALD film isn't made so, and its structure may differ.", "known_errors": "Such a form is almost never the stable one, and many sites have none. Of about 2,100, 99% lay over the mean of the two neighbouring charges in HSE06, and a neutral H atom by 1.7 to 3.2 eV. In eight small radicals in r²SCAN, each element's largest principal values were on average within 3% of those of PySCF with all electrons. In another, whose spin lies in a p orbital of O, r²SCAN's isotropic part there was 50% too large, and HSE06's 4%. At a Zn with spin in its d shell, the core's term that is left out can exceed the isotropic coupling. In six defects' cells in r²SCAN, four k-points moved the largest isotropic coupling by at most 3%, though in three the gap closed, so a larger cell, which wasn't tried, might not hold the electron so. LAK's and HSE06's values are at r²SCAN's structure, and would differ at their own. No second code has repeated a film.", "lab_check": "Against the largest principal values at ten nuclei, of interstitial Zn in ZnSe, H in CaF₂, muonium in MgO and the radicals ZnH, GaO and InO, HSE06's median miss was 5%, with eight within 30%, which passes our bars of 15% and three quarters. r²SCAN's was 5%, and LAK's 6%. But the only Ga and In among them, in GaO and InO, were 46 and 68% too small in HSE06, 30 and 44% in r²SCAN, and 10 and 12% in LAK. We found no measured coupling of a vacancy, or in a film.", "series": "Hyperfine couplings: oxygen vacancies in amorphous In–Ga–Zn oxide (In:Ga:Zn = 3:1:1)", "cell": {"name": "cell 7, site 115", "atoms_with_no_defect": "In42 Ga14 Zn14 O98", "side_Å": 12.91, "film's_density_g/cm³": 6.27}, "charge": "+1", "metals_about_the_vacant_site_in_the_perfect_film": "In2GaZn", "atoms_within_4_Å_of_the_defect_or_described_below,_by_their_numbers_in_this_cell,_xyz_in_Å": "the vacant site: 0.00 0.00 0.00; Ga 47: -0.88 -1.34 -0.27; In 8: 0.97 1.32 1.42; In 39: 1.36 0.04 -1.84; O 116: -0.52 0.26 2.37; O 152: -0.05 -1.45 -2.00; O 139: 2.33 1.01 -0.23; Zn 64: -1.54 1.90 -1.02; O 129: 0.02 2.73 0.19; O 76: -2.58 0.95 0.32; O 77: -0.13 1.57 -2.30; O 91: -0.49 -2.91 0.58; O 151: -2.55 -1.43 -1.03; Ga 50: -2.31 0.48 2.09; O 95: 2.16 -0.18 2.34; O 154: 2.30 -2.22 -0.55; In 1: 3.39 -0.78 0.80; O 159: -2.96 -1.29 1.92; In 25: 1.08 3.28 -1.63; In 15: 0.69 -0.78 3.81; In 40: -2.11 -1.59 -3.05", "about_this_form": ["This form is a minimum in r²SCAN, but not in HSE06. Relaxing it in HSE06 in our DFT code led to another structure, with a move of 0.9 Å and a formation energy about 0.1 eV lower. All values here, HSE06's included, are at r²SCAN's structure.", "In r²SCAN this form's highest filled level lies over the conduction edge or within 0.6 eV of it, so in a larger cell the band may take its electrons."], "electrons": "one more than O²⁻, OH⁻, H⁻ and H₂ need", "spin's_spread": {"r²SCAN": 0.046, "LAK": 0.039, "HSE06": 0.037}, "atom_with_the_most_spin_in_its_sphere": {"r²SCAN": "Ga 47", "LAK": "Ga 47", "HSE06": "Ga 47"}, "nuclei,_which_are_any_H_and_the_atoms_with_the_most_spin_or_contact_density": [{"nucleus": "⁶⁹Ga of atom 47", "neighbours": "O at 1.83, 1.83 and 1.92 Å; nearest metal In at 3.05 Å", "from_the_defect_Å": 1.63, "in_the_perfect_film": "O at 1.80, 1.82, 1.82 and 1.92 Å; nearest metal In at 2.95 Å", "moved_from_there_Å": 0.24, "spin_in_s,_p_and_d": {"r²SCAN": "0.110 0.098 0.003", "LAK": "0.119 0.103 0.001", "HSE06": "0.115 0.101 0.005"}, "isotropic_coupling_MHz": {"r²SCAN": 2142, "LAK": 2351, "HSE06": 2222}, "principal_values_MHz": {"r²SCAN": [2079, 2083, 2265], "LAK": [2280, 2283, 2490], "HSE06": [2155, 2158, 2351]}}, {"nucleus": "¹⁷O of atom 152", "neighbours_(and_how_many_O_each_metal_has)": "Ga at 1.92 Å (3 O), Zn at 1.95 Å (4 O), In at 2.06 Å (4 O), In at 2.31 Å (5 O)", "from_the_defect_Å": 2.47, "in_the_perfect_film": "Ga at 1.92 Å (4 O), Zn at 1.92 Å (4 O), In at 2.12 Å (6 O), In at 2.31 Å (5 O)", "moved_from_there_Å": 0.19, "spin_in_s,_p_and_d": {"r²SCAN": "0.008 0.059 0.000", "LAK": "0.009 0.063 0.000", "HSE06": "0.010 0.059 0.000"}, "isotropic_coupling_MHz": {"r²SCAN": -78, "LAK": -80, "HSE06": -85}, "principal_values_MHz": {"r²SCAN": [-66, -66, -102], "LAK": [-68, -68, -104], "HSE06": [-72, -72, -110]}}, {"nucleus": "¹⁷O of atom 91", "neighbours_(and_how_many_O_each_metal_has)": "Ga at 1.83 Å (3 O), In at 2.10 Å (6 O), In at 2.21 Å (5 O)", "from_the_defect_Å": 3.01, "in_the_perfect_film": "Ga at 1.82 Å (4 O), In at 2.11 Å (6 O), In at 2.19 Å (5 O)", "moved_from_there_Å": 0.15, "spin_in_s,_p_and_d": {"r²SCAN": "0.005 0.041 0.000", "LAK": "0.005 0.047 0.000", "HSE06": "0.005 0.041 0.000"}, "isotropic_coupling_MHz": {"r²SCAN": -44.4, "LAK": -45.8, "HSE06": -45.5}, "principal_values_MHz": {"r²SCAN": [-35.9, -36.0, -61.1], "LAK": [-36.8, -37.0, -63.6], "HSE06": [-36.8, -37.1, -62.7]}}, {"nucleus": "¹¹⁵In of atom 39", "neighbours": "O at 2.04, 2.06, 2.11 and 2.18 Å; nearest metal Ga at 3.06 Å", "from_the_defect_Å": 2.29, "in_the_perfect_film": "O at 2.08, 2.12, 2.16, 2.18, 2.24 and 2.61 Å; nearest metal Ga at 2.95 Å", "moved_from_there_Å": 0.17, "spin_in_s,_p_and_d": {"r²SCAN": "0.008 0.001 0.003", "LAK": "0.006 0.000 0.003", "HSE06": "0.009 0.002 0.003"}, "isotropic_coupling_MHz": {"r²SCAN": 247, "LAK": 171, "HSE06": 263}, "principal_values_MHz": {"r²SCAN": [240, 242, 258], "LAK": [163, 165, 183], "HSE06": [255, 257, 277]}}, {"nucleus": "¹¹⁵In of atom 8", "neighbours": "O at 2.06, 2.09, 2.11, 2.13 and 2.16 Å; nearest metal In at 3.20 Å", "from_the_defect_Å": 2.17, "in_the_perfect_film": "O at 2.10, 2.12, 2.12, 2.14, 2.14 and 2.26 Å; nearest metal Zn at 3.17 Å", "moved_from_there_Å": 0.07, "spin_in_s,_p_and_d": {"r²SCAN": "0.003 0.001 0.002", "LAK": "0.002 -0.001 0.002", "HSE06": "0.004 0.001 0.002"}, "isotropic_coupling_MHz": {"r²SCAN": 99, "LAK": 60, "HSE06": 107}, "principal_values_MHz": {"r²SCAN": [94, 96, 106], "LAK": [55, 57, 68], "HSE06": [101, 103, 117]}}, {"nucleus": "¹¹⁵In of atom 40", "neighbours": "O at 2.02, 2.08, 2.08, 2.11 and 2.31 Å; nearest metal Ga at 3.05 Å", "from_the_defect_Å": 4.03, "in_the_perfect_film": "O at 2.02, 2.08, 2.09, 2.11 and 2.31 Å; nearest metal Ga at 3.00 Å", "moved_from_there_Å": 0.11, "spin_in_s,_p_and_d": {"r²SCAN": "0.003 0.000 0.000", "LAK": "0.002 -0.001 0.000", "HSE06": "0.003 0.000 0.000"}, "isotropic_coupling_MHz": {"r²SCAN": 79.2, "LAK": 59.6, "HSE06": 76.3}, "principal_values_MHz": {"r²SCAN": [78.1, 79.0, 80.4], "LAK": [58.4, 59.6, 60.8], "HSE06": [75.2, 76.1, 77.8]}}], "ESR_pattern's_standard_deviation_mT": {"whole": {"r²SCAN": 92.3, "LAK": 96.9, "HSE06": 95.1}, "without_the_nucleus_that_adds_most": {"r²SCAN": 34.4, "LAK": 23.7, "HSE06": 34.1}}, "run_times": ["r²SCAN single point with spin, and hyperfine couplings, in VASP (167 atoms): 1,705 s on 16 vCPUs (Intel Xeon).", "LAK single point with spin, and hyperfine couplings, in VASP (167 atoms): 2,419 s on 16 vCPUs (Intel Xeon).", "HSE06 single point with spin, and hyperfine couplings, in VASP (167 atoms): 3,728 s on 32 vCPUs (AMD EPYC)."]}